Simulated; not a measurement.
{"formula": "ZrZn", "space_group": "Pm-3m", "property": "Seebeck coefficient against doping and temperature", "of": {"carriers": "holes"}, "method": {"name": "Boltzmann equation at a constant relaxation time, on r²SCAN's bands with spin–orbit coupling", "program": "The DFT code and BoltzTraP2 26.3.1", "known_error": "In our tests on six undoped semimetals at 300 K, it had the wrong sign in four, and missed the measured coefficients by 9 to 177 μV/K. In later tests with the DFT code on ScAs and WSi₂, whose bands overlap by over 1 eV, it had the right signs, and missed their small coefficients by up to 7 μV/K. Our only test on a doped crystal whose bands overlap by over 0.1 eV in r²SCAN was Cu₃SbSe₄, which is really a semiconductor, and there it missed measured coefficients by up to 340 μV/K."}, "notes": ["BoltzTraP2 interpolated the bands from 653 k-points that symmetry leaves distinct, and misses further points near the edges by about 1 meV.", "Each mass is that of one parabolic band with as many holes and the same conductivity or Seebeck coefficient. Those are of the holes alone, and count the undoped crystal's own among them.", "While one sign of carrier conducts, the coefficient depends on how the relaxation time changes with energy, and not on its length. The second set of values has scattering in proportion to the density of states, which in doped crystals missed measurements by more, nearly always falling short, and sometimes had the wrong sign. Among undoped semimetals it had the measured sign in CoSi, NbP, NbAs, TaAs and ScAs, but on r²SCAN's bands not in Fe₂VAl.", "Doping only moves the Fermi level in the static crystal's bands, which is crude at 10²¹ per cm³. Phonon drag and polarons are left out, and whether the crystal can be so doped or so heated isn't calculated."], "caution": "Some of these results are doubtful; see the notes after them.", "values": {"net_doping_per_cm3": [1e+18, 1e+19, 1e+20, 1e+21], "seebeck_coefficient_microvolt_per_K": {"300 K": [19, 20, 26, 35], "600 K": [14, 14, 20, 51], "900 K": [5, 5, 10, 44]}, "seebeck_coefficient_with_scattering_by_density_of_states_microvolt_per_K": {"300 K": [-7, -7, -6, -4], "600 K": [-10, -10, -10, -10], "900 K": [-9, -9, -10, -14]}, "conductivity_over_relaxation_time_1e18_per_ohm_m_s": {"300 K": [72, 72, 75, 110], "600 K": [87, 87, 89, 110], "900 K": [110, 110, 110, 120]}, "undoped_seebeck_coefficient_microvolt_per_K": {"300 K": 19, "600 K": 14, "900 K": 5}, "undoped_seebeck_coefficient_with_scattering_by_density_of_states_microvolt_per_K": {"300 K": -7, "600 K": -10, "900 K": -9}, "undoped_conductivity_over_relaxation_time_1e18_per_ohm_m_s": {"300 K": 72, "600 K": 87, "900 K": 110}, "undoped_carriers_of_each_sign_per_cm3": {"300 K": 3.3e+20, "600 K": 4.7e+20, "900 K": 7.2e+20}, "fermi_level_below_the_valence_band_top_eV": {"300 K": [0.12, 0.12, 0.13, 0.21], "600 K": [0.11, 0.11, 0.12, 0.2], "900 K": [0.1, 0.1, 0.11, 0.18]}, "conductivity_mass_in_electron_masses": {"300 K": [0.26, 0.26, 0.27, 0.35], "600 K": [0.32, 0.32, 0.33, 0.4], "900 K": [0.41, 0.42, 0.42, 0.48]}, "seebeck_mass_in_electron_masses": {"300 K": [1.6, 1.6, 1.6, 1.9], "600 K": [1.8, 1.8, 1.8, 2.0], "900 K": [1.9, 1.9, 2.0, 2.0]}, "highest_power_factor_over_relaxation_time_1e10_W_per_m_K2_s": {"300 K": 14, "600 K": 29, "900 K": 23}, "doping_at_that_power_factor_per_cm3": {"300 K": 9e+20, "600 K": 1e+21, "900 K": 1e+21}, "seebeck_coefficient_at_that_power_factor_microvolt_per_K": {"300 K": 36, "600 K": 51, "900 K": 44}, "overlap_of_these_bands_eV": 0.49}, "structure": {"cell": {"a": 3.323}, "sites": [["Zr", "1a", 0, 0, 0], ["Zn", "1b", 0.5, 0.5, 0.5]], "relaxed_in": "r²SCAN", "starting_structure": "a measured one from the Crystallography Open Database"}, "ground_state": {"method": "r²SCAN", "program": "dft", "energy_above_hull_meV_per_atom": 0, "magnetic_order": "none"}, "notes_on_the_results": {"notes": ["The undoped crystal's own electrons and holes change the coefficient by 10 μV/K or more up to 10²¹ per cm³ at 300 K, up to 10²¹ at 600 K and up to 10²¹ at 900 K, and the second set's often at heavier doping and lower temperature too. Those values hang on the overlap, and on giving electrons and holes the same relaxation time. HSE06 gives these bands no gap.", "The bands have an overlap of 0.49 eV, against an overlap of 0.56 eV without spin–orbit coupling. A narrow gap or an overlap can change much with the method, and these results with it.", "Within 0.3 eV of their top, the valence bands have maxima at a point near k = (0.5, 0.26, 0) (12 valleys). Here k is in the reciprocal axes of the conventional cell. Valleys with a barrier of under 15 meV between them count as one.", "If the real crystal has a gap, even HSE06 may leave it too narrow or closed, since the structure was relaxed without one, which can move the bonds that set it.", "The undoped values hang on the overlap, and the coefficient above all on the assumption that electrons and holes have the same relaxation time. At 300, 600 and 900 K the two sets disagree even in its sign, so the bands alone don't settle it.", "The highest power factor is sought among the dopings of 10¹⁷ to 10²¹ per cm³ that give the coefficient the carriers' own sign, and leave the Fermi level within 0.5 eV of the overlap. At 600 and 900 K it is still rising at one of those limits. At 300, 600 and 900 K its coefficient is under 100 μV/K in size, so the carriers' own conduction of heat would leave a poor thermoelectric."]}, "run_times": {"this_property": ["r²SCAN+SOC single point with band energies, 4 runs (2 atoms, 1,372 k-points): from 6 s (bands at 128 k-points) to 11 s (bands at 255 k-points) on 4 vCPUs (AMD EPYC), summing to 35 s.", "BoltzTraP2, band interpolation and Boltzmann transport (2 atoms, 4 bands, 653 irreducible k-points): 89 s on 4 vCPUs (AMD EPYC).", "BoltzTraP2, band interpolation and search for valleys (2 atoms, 4 bands, 653 irreducible k-points): 80 s on 4 vCPUs (AMD EPYC).", "Together these used 14 vCPU-minutes."]}}